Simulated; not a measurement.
{"formula": "MoMnCo21B6", "space_group": "F-43m", "property": "electric field gradients and quadrupole couplings", "method": {"name": "r²SCAN", "program": "dft", "known_error": "In our tests on 74 crystals, none a known magnet or with a U, 83 quadrupole couplings lay typically 10% from the measured ones, but small ones can be far off, and in four salts with nearly degenerate d orbitals Fe's Mössbauer splittings were mostly 1.6 to 3 times too large."}, "notes": ["The gradients are for atoms at rest. Vzz is the tensor's principal value of largest size. A coupling is the size of eQVzz/h, for the isotope's tabulated quadrupole moment Q (Stone, IAEA, INDC(NDS)-0833, 2021). A site's number counts its element's sites in the structure's order.", "The gradients are those of the magnetic state, whose order, uneven filling of the orbitals or slight distortion can give a site a gradient or an asymmetry that the structure's symmetry forbids. Where it makes a site's atoms differ, the largest is given. An NQR line leaves out the hyperfine field of that order, which would split it.", "The remaining notes are on the crystal's structure and ground state.", "r²SCAN puts the magnetic metals Cr, Fe and Co too low in energy beside many of their compounds, so one that has been made can seem unstable, most of all where that element is among its competing phases.", "r²SCAN can give a metal moments that are too large, or that the real one lacks, and can choose the wrong order."], "caution": "Some of these results are doubtful; see the notes after them.", "structure": {"cell": {"a": 10.41}, "sites": [["Mo", "4a", 0, 0, 0], ["Mn", "4b", 0.5, 0.5, 0.5], ["Co", "4c", 0.25, 0.25, 0.25], ["Co", "16e", 0.6331, 0.6331, 0.6331], ["Co", "16e", 0.869, 0.869, 0.869], ["Co", "48h", 0.0788, 0.0788, 0.2499], ["B", "24g", 0.5262, 0.25, 0.25]], "relaxed_in": "r²SCAN", "starting_structure": "a calculated one from the Materials Project"}, "values": {"sites": {"Mo": {"Vzz_1e21_V_per_m2": 0.0}, "Mn": {"Vzz_1e21_V_per_m2": 0.0}, "Co1": {"Vzz_1e21_V_per_m2": 0.0}, "Co2": {"Vzz_1e21_V_per_m2": -2.22, "asymmetry": 0.0, "isotope": "59Co", "quadrupole_coupling_size_MHz": 22.5, "highest_NQR_line_MHz": 4.82}, "Co3": {"Vzz_1e21_V_per_m2": 3.41, "asymmetry": 0.0, "isotope": "59Co", "quadrupole_coupling_size_MHz": 34.6, "highest_NQR_line_MHz": 7.42}, "Co4": {"Vzz_1e21_V_per_m2": 5.2, "asymmetry": 0.53, "isotope": "59Co", "quadrupole_coupling_size_MHz": 52.9, "highest_NQR_line_MHz": 11.0}, "B": {"Vzz_1e21_V_per_m2": 0.34, "asymmetry": 0.13, "Vzz_axis": "along ⟨100⟩", "isotope": "11B", "quadrupole_coupling_size_MHz": 0.338, "highest_NQR_line_MHz": 0.169}}}, "ground_state": {"method": "r²SCAN", "program": "dft", "energy_above_hull_meV_per_atom": 35, "magnetic_order": "ferromagnetic"}, "notes_on_the_results": {"notes": ["Among the atoms of B, Vzz lies along 3 different directions.", "By Löwdin's projections, B's p orbital along the axis of Vzz holds 0.97 electrons, and the two across it 1.01 each on average. These counts move charge from anions to cations, so they compare only between sites with like neighbours, and to about 0.03 electron. In our tests an imbalance of under 0.2 electron followed the gradient poorly.", "At Co2, Co3 and Co4, a coarser mesh of k-points may change the gradient by up to a quarter, or by 0.04 × 10²¹ V/m² where it is small."]}, "run_times": {"this_property": ["r²SCAN single point with electric field gradients, 2 runs (29 atoms, spin-polarised): 48 s (6×6×6 k-mesh) and 2.1 min (7×7×7 k-mesh) on 16 vCPUs.", "r²SCAN single point (29 atoms, 7×7×7 k-mesh, spin-polarised): 62 s on 16 vCPUs (AMD EPYC).", "Together these used 63 vCPU-minutes."]}}